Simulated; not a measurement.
{"property": "adsorption energy", "adsorbate": "As(OEt)3", "adsorbate_name": "triethoxyarsine", "adsorbate_formula": "C6H15AsO3", "surface": "α-cristobalite SiO₂(101) with 4.9 single silanols per nm²", "series": ["Adsorption of compounds of As on α-cristobalite SiO₂(101) with 4.9 single silanols per nm², changing the ligands", "Adsorption of the compounds M(OEt)3 on α-cristobalite SiO₂(101) with 4.9 single silanols per nm², changing the central atom M", "Adsorption of As(OEt)3 on the metals, nitrides and oxides that meet in selective deposition, changing the surface"], "definition": "The energy of the slab with one adsorbate, less those of the relaxed clean slab and the free adsorbate, so that a negative one means binding. It has no zero-point, thermal or spin–orbit term.", "method": "Plane-wave PAW DFT, with a dipole correction and Gaussian smearing of 0.01 eV, extrapolated to none. r²SCAN+rVV10 relaxed the slabs at a cutoff of 570 eV with the Γ point. rev-vdW-DF2, RPBE-D3, HSE06-D3 and ωB97M-V are self-consistent single points on those structures, at 510 eV (570 for ωB97M-V). D3 is the dftd3 library's, with zero damping for RPBE and Becke–Johnson damping for HSE06. The free adsorbate is in a box, at Γ, relaxed from a conformer that the learned potential OrbMol chose. The DFT code's cutoffs are the middle of a smooth edge, and its single points have its search for lower electronic states. The slab's runs have no spin, and that with the adsorbate was tested for a magnetic state.", "slab": "The slab was cut from the bulk crystal, with two sheets of tetrahedra. Its lowest layers are held at the bulk's places, and their cut bonds are capped with H. Its top was annealed with the learned potential PET-MAD-S 1.6, and r²SCAN+rVV10 then chose among several forms. Its cell has 64 O, 32 Si and 16 H, and one adsorbate on one side, which is 0.61 per nm².", "search": "The learned potential PET-MAD with D3 and another learned potential proposed poses from 240 starts and 48 further moves. DFT took a few steps in 10 trials, and went on to relax 4. The search was for the whole molecule, and didn't look for its reactions, whose products may lie much lower. Starts were put in contact, so a barrier may lie between the gas and a structure here.", "known_errors": "Against 14 measured energies of small molecules on hydroxylated silica, r²SCAN+rVV10 failed our check. It missed them by 0.51 eV on average (95% of their mean), mostly binding too strongly, and changes between like cases by 0.30 eV (326%). The other methods' errors in the energies were 83% in rev-vdW-DF2, 78% in RPBE-D3, 101% in HSE06-D3 and 93% in ωB97M-V. All but one of those cases set a powder against the best site of a small patch of glass, which has deep hollows and strained Si. They leave out additions across a Si–O bond, by a rule made after the first results. On quartz, the one crystal, r²SCAN+rVV10's error was 5%. None of those adsorbates had As. In 76 adsorptions of molecules on silicon and, less often, its oxide and nitride, mostly weak ones, the mean differences from our values corrected to CCSD(T) were 8% (0.05 eV) for r²SCAN+rVV10, 10% for rev-vdW-DF2, 12% for ωB97M-V, 15% for RPBE-D3 and 17% for HSE06-D3. In 70 random cases, two searches that were at least as thorough as this one differed by over 0.05 eV in five (by up to 1.2 eV, or about 50%), and in a sixth only one of them found a minimum with the molecule whole. So a lower structure is missed in a few per cent or more. In 25 cases, 1.3 to 2 times the area moved the energy by 0.02 eV on average (1%), and 0.19 at most. In 27 cases on nine crystalline faces, a slab half as thick again moved it by 0.01 eV on average (1%) and 0.08 at most, but on rutile TiO₂(110) the thickness moved it by up to 0.3 eV (12%).", "adsorption_energy_eV": {"r²SCAN+rVV10": -1.17, "rev-vdW-DF2": -1.06, "RPBE-D3": -1.01, "HSE06-D3": -1.19, "ωB97M-V": -1.18}, "agreement": "The 5 functionals agree on the sign. They span 0.18 eV, or 15% of r²SCAN+rVV10's value.", "log10_of_the_desorption_rate_per_s": {"about": "Only an estimate, which takes the binding energy for the barrier. Its prefactor of 1e16 per second is assumed, and could be off by two or three powers of ten. Each 0.1 eV of error in the energy is about another, and r²SCAN+rVV10 mostly binds too strongly, so the true rate is probably higher, and may lie outside the range. A reaction may come first.", "150 °C": {"r²SCAN+rVV10": 2, "range_over_the_functionals": [2, 4]}, "300 °C": {"r²SCAN+rVV10": 6, "range_over_the_functionals": [6, 7]}}, "in_r²SCAN+rVV10": {"geometry": {"about": "A bond here is a distance within 0.4 Å of the sum of two covalent radii, or 0.3 Å with H.", "binding": "No atom of it is within bonding distance of the surface. It accepts 3 hydrogen bonds.", "hydrogen_bonds_ang": [{"surface O–H···O": 1.76}, {"surface O–H···O": 1.78}, {"surface O–H···O": 1.89}], "height_of_its_lowest_C_over_the_outermost_O_ang": 1.1, "its_most_changed_bonds_free_and_adsorbed_ang": {"As–O": [[1.781, 1.827], [1.799, 1.788], [1.763, 1.755]], "C–O": [[1.43, 1.458], [1.432, 1.458], [1.439, 1.449]]}, "largest_move_in_the_slab_but_for_H_ang": {"O": 0.41}, "shortest_distance_to_its_periodic_images_ang": 5.34}, "parts_of_the_energy_eV": {"straining_the_slab": 0.39, "straining_the_adsorbate": 0.13, "between_its_periodic_images_without_the_slab": 0.0, "joining_the_two_in_those_shapes": -1.69}, "rVV10's_term_within_the_whole_eV": -0.48, "bader_charges_e": {"net_on_the_adsorbate's_atoms": 0.08, "at_its_closest_bonds_before_and_after": {"surface H (which had bonds to 1 O)": [0.62, 0.65], "adsorbate O (which had bonds to 1 C and 1 As)": [-1.15, -1.16]}}, "dipole_of_the_free_adsorbate_debye": 1.37, "shift_of_the_vacuum_level_on_adsorption_eV": -0.7, "other_relaxed_structures": [{"binding": "No atom of it is within bonding distance of the surface. It accepts 2 hydrogen bonds.", "energy_from_the_same_zero_eV": -1.17}], "structure": {"about": "In Å, from the slab's nearest atom, with z along the outward normal.", "cell_ang": [[12.857, 0.0, 0.0], [-2.052, 12.692, 0.0], [0.0, 0.0, 32.0]], "adsorbate": ["As 1.05 1.34 2.63", "C 3.00 3.89 0.80", "C 1.74 3.79 1.61", "O 1.04 2.54 1.31", "H 3.70 3.09 1.05", "H 2.78 3.84 -0.26", "H 3.49 4.85 0.99", "H 1.04 4.59 1.36", "H 1.94 3.84 2.68", "C 0.56 -2.40 1.13", "C 1.05 -1.34 2.09", "O 1.01 -0.04 1.44", "H 1.19 -2.42 0.24", "H 0.61 -3.38 1.61", "H -0.48 -2.22 0.84", "H 2.08 -1.54 2.39", "H 0.42 -1.31 2.98", "C -2.54 0.11 2.27", "C -1.73 1.37 2.18", "O -0.63 1.34 3.12", "H -1.94 -0.76 1.98", "H -2.91 -0.05 3.28", "H -3.39 0.17 1.59", "H -1.35 1.51 1.16", "H -2.33 2.25 2.44"], "nearest_atoms_of_the_slab": ["H 0.00 0.00 0.00", "H -0.21 3.11 0.18", "H 2.41 0.28 0.21", "O -0.65 0.15 -0.71", "O 3.36 -3.10 -0.61", "O -0.84 3.68 -0.30", "O 0.28 -1.89 -2.20", "O 3.34 5.46 -2.39", "O 1.95 1.94 -2.07", "O 0.84 5.29 -1.66", "O 4.57 2.17 -1.68", "O 3.25 0.51 -0.22", "H -3.01 3.30 -0.37", "O 5.10 6.55 -0.69", "Si 3.32 1.15 -1.69", "O 1.65 -4.06 -2.37", "H 4.25 -2.82 -0.34", "Si 0.17 -3.45 -2.61", "O -0.87 -4.25 -1.67", "H 6.01 6.53 -0.36", "Si 3.19 -3.68 -2.11", "Si 1.87 6.07 -2.64", "Si -0.60 -0.53 -2.17", "Si -0.45 4.31 -1.74", "Si 4.89 5.86 -2.16", "O 5.74 4.49 -2.26", "O -3.93 3.30 -0.66", "O -4.57 -1.09 -1.67"]}}, "orbital_levels_from_the_vacuum_eV": {"about": "A thin slab's edges differ from a thick crystal's, and may be those of either face. An empty level within 1.2 eV of the vacuum is left out.", "r²SCAN+rVV10": {"clean_slab_over_the_whole_zone": {"highest_filled": -8.31, "lowest_empty": -1.59}, "free_adsorbate": {"highest_filled": -6.34}, "with_the_adsorbate_on_the_mesh": {"highest_filled": -7.16, "lowest_empty": -1.23, "shares_of_those_on_the_adsorbate": [0.96, 0.94]}}, "HSE06": {"clean_slab_over_the_whole_zone": {"highest_filled": -9.17, "lowest_empty": -1.4}, "free_adsorbate": {"highest_filled": -7.03}, "with_the_adsorbate_on_the_mesh": {"highest_filled": -7.89, "shares_of_those_on_the_adsorbate": [0.94]}}}, "runs_below": "They are those on the slab with its adsorbate, and any that ran out of memory. The references' had like inputs, and are left out with their warnings. The first steps were stopped after six on purpose, which the DFT code can call a failure.", "run_times": ["relaxations with a learned potential, and not DFT (137 atoms): 59 s on one shared H100.", "search for poses with the learned potential PET-MAD-S 1.6.0 and D3 (137 atoms): 2,430 s on 16 vCPUs (AMD EPYC).", "r²SCAN+rVV10 first steps from several poses in the DFT code, 3 runs (137 atoms): 183 to 629 s each on 8 vCPUs (AMD EPYC).", "r²SCAN+rVV10 relaxation, 4 runs (137 atoms): 171 to 309 s each on 8 vCPUs (AMD EPYC).", "run in the DFT code that needed more memory, 2 runs: 95 to 129 s each on 8 vCPUs (AMD EPYC).", "r²SCAN+rVV10 single point, 2 runs (137 atoms): 109 to 132 s each on 16 vCPUs (AMD EPYC).", "rev-vdW-DF2 and RPBE single points (137 atoms): 66 s on 8 vCPUs (AMD EPYC).", "HSE06 single point (137 atoms): 12 s on one H200.", "ωB97M-V single point (137 atoms): 20 s on one H200."]}